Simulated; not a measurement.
{"formula": "TiV2Sb", "space_group": "Ama2", "property": "altermagnetism and spin splitting", "method": {"name": "r²SCAN", "program": "dft", "known_error": "Its classing of a given order agreed with a second analysis for all 137 antiferromagnets in our tests, so it is as sure as the calculated order and structure."}, "notes": ["The values leave out spin–orbit coupling.", "The remaining notes are on the crystal's structure and ground state.", "r²SCAN can give a metal moments that are too large, or that the real one lacks, and can choose the wrong order."], "structure": {"cell": {"a": 5.025, "b": 7.093, "c": 7.12}, "sites": [["Ti", "4b", 0.25, 0.1275, 0], ["V", "4a", 0, 0, 0.3767], ["V", "4b", 0.25, 0.3766, 0.2524], ["Sb", "4b", 0.25, 0.2476, 0.6257]], "relaxed_in": "r²SCAN", "starting_structure": "a calculated one from the Open Quantum Materials Database"}, "values": {"is_altermagnet": false, "largest_spin_moment_within_a_sphere_μB": 1.27, "best_other_order_less_best_altermagnet_meV_per_magnetic_atom": -24}, "ground_state": {"method": "r²SCAN", "program": "dft", "energy_above_hull_meV_per_atom": 43, "magnetic_order": "antiferromagnetic"}, "notes_on_the_results": {"notes": ["In the calculated order, spins are opposed in all of the V1–V1 pairs at 2.51 Å. An element's sites are numbered as they come in the structure. The real crystal's pattern can be another.", "It isn't an altermagnet, since a translation takes one spin's atoms to the other's, which makes the two spins' bands the same at every k-point. Of the orders that were searched, the best altermagnet lies 24 meV per magnetic atom higher. That compares the best order of each sort on the structure and k-points of the search's rougher runs, and so leaves out what each gains by relaxing."]}}